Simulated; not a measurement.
{"material": "amorphous SiO₂/largely crystalline HfO₂ with an oxide layer of 50% Ba and 50% Te", "family": "dipole layers between amorphous silica and largely crystalline hafnia", "design": {"dopant": "Te", "codopant": "Ba", "share": 50}, "added_cations_1e14_per_cm2": {"Ba": 3.63, "Te": 3.63}, "method": "Learned potentials made this structure. NEP89 quenched the two films, and PET-MAD relaxed them, and then, with every mass set to 25 u, melted the middle of the stack at 5000 K, held it at 3200 K for 4.5 ps, cooled it to 1400 K in 9 ps and then to 100 K, and relaxed it. r²SCAN at 500 eV (PAW, Γ point, dipole correction) then relaxed it for up to 12 steps, towards 0.12 eV/Å. Atoms tagged 0 stayed where the potentials put them, and those tagged 2 moved as one body. The undoped stacks' and crystalline oxides' values were calculated beforehand in the DFT code, with the same PAW files. A threshold shift is the vacuum step of a blank, which is the same stack with a layer of HfO₂, less this stack's.", "check_against_measurements": "This method missed its check: for six elements, differences between mean shifts were 0.32 V off, where 0.25 was allowed and predicting no change gives 0.44. That supports a large change's direction, and not its size. The other quantities are unchecked. No measured shift was compared for Ba. No measured shift was compared for Te.", "limits": "There is no silicon channel, gate metal or fixed charge, and the layer was put at the interface by hand. The potentials have no explicit long-range electrostatics. PET-MAD's energies favour large dipoles more than r²SCAN's do, so it probably exaggerates differences between layers. The slab's free faces can set its gap. The melt's height is fixed by an assumed volume for each oxide, which the added thickness mostly repeats.", "note": "This is one small glass. Its step scatters from glass to glass by 0.6 to 1.2 V, depending on the layer, so only the mean of many is a prediction. A state's shares are as the DFT code divides it among the atoms, and another division would give other shares.", "zero_of_the_shifts": "The blank only adds HfO₂ to HfO₂, which should shift nothing, yet its vacuum step lies 0.26 ± 0.05 V from that of the stack with no layer, for an unknown cause. So the zero of these shifts is unsure by about that much, and those from the blank were mostly more negative than the measured ones.", "threshold_shift_of_all_cells_V": {"mean": -1.042, "standard_error": 0.08, "cells": 127, "mean_from_the_stack_with_no_layer": -0.766}, "r2SCAN": {"vacuum_step_hafnia_less_silica_eV": -0.394, "slab_gap_eV": 3.805, "highest_filled_state_shares": {"Si": 0.01, "O": 0.93, "Hf": 0.01, "Te": 0.04, "Ba": 0.01}, "lowest_empty_state_shares": {"Si": 0.03, "O": 0.46, "Hf": 0.01, "Te": 0.48, "Ba": 0.03}, "threshold_shift_V": -1.538, "largest_force_left_eV_per_angstrom": 1.676, "dopants": {"Ba": {"effective_coordination_number": 5.21, "oxygen_bond_angstrom": 2.663, "share_of_its_oxygens_on_Si": 0.41, "share_of_its_oxygens_on_Hf": 0.47}, "Te": {"effective_coordination_number": 3.22, "oxygen_bond_angstrom": 1.916, "share_of_its_oxygens_on_Si": 0.23, "share_of_its_oxygens_on_Hf": 0.46}}, "Si_O_Si_bridges": 44, "oxygens_on_one_Si": 8, "O_O_bonds": 0}, "structure_from_the_learned_potentials": {"cell_angstrom": [10.5, 10.5, 30.0], "elements": "Si O O O O Si Si O O O Si O Si O O Si Si O Si Si O O O O O O O Si O O Si O O O O O O O Si O Si Si O O Si O Si O O O O Si O O O O Si O O O Si O O Si O O Si O O Si Si Si O Hf Hf O O O O O O O O Hf O Hf O O O O O Hf O Hf O Hf O O O O O Hf Hf O O Hf Hf O O O O O Hf Hf O O O O Hf Hf O O O O Hf Hf O O O O Hf Hf O O Hf Hf O Hf Hf O O O Hf O O Te O Ba O O O Ba Te Ba O Ba Te O O O O Te O O", "tags": "00000101101101110010101010110010110000110110010101101101111000011010010022122212111111222121212112212111221211122211112212211211122222211221221111111111111111111111", "positions_angstrom": [[2.89, 8.423, 5.787], [7.888, 6.806, 6.135], [8.286, 2.009, 7.113], [9.665, 8.575, 5.639], [4.387, 8.602, 5.211], [8.756, 9.989, 15.035], [6.776, 9.222, 8.668], [4.11, 3.334, 9.802], [0.36, 4.706, 12.793], [8.072, 8.752, 7.804], [9.008, 10.248, 11.979], [0.273, 5.786, 10.29], [1.938, 3.24, 6.854], [7.193, 0.027, 9.504], [6.136, 2.635, 15.909], [9.367, 5.193, 9.817], [1.843, 8.073, 8.328], [3.144, 2.26, 6.374], [8.235, 7.278, 11.901], [1.388, 6.0, 6.328], [6.066, 2.04, 10.588], [4.971, 0.527, 5.621], [7.137, 8.775, 19.186], [1.742, 9.541, 5.429], [9.505, 3.485, 10.069], [8.966, 5.626, 8.323], [8.282, 5.967, 10.804], [7.732, 2.329, 15.952], [0.643, 9.047, 7.786], [0.4, 2.81, 6.549], [10.411, 2.013, 10.083], [2.182, 4.626, 6.091], [4.133, 7.6, 11.354], [9.984, 9.561, 15.923], [7.006, 9.18, 5.376], [5.868, 2.868, 6.066], [1.496, 6.551, 7.86], [10.315, 5.756, 6.031], [2.573, 8.062, 11.401], [6.189, 8.064, 9.63], [8.16, 8.385, 6.21], [6.493, 0.516, 10.881], [7.556, 0.515, 12.078], [10.125, 0.452, 6.159], [8.85, 5.644, 6.7], [1.452, 2.32, 10.531], [0.329, 9.528, 6.249], [2.063, 8.282, 9.891], [4.987, 1.571, 8.125], [9.867, 0.894, 11.156], [1.709, 6.909, 12.144], [9.874, 1.693, 7.131], [8.882, 8.729, 11.333], [5.356, 9.912, 11.265], [2.157, 7.042, 5.351], [6.631, 7.621, 12.114], [5.563, 8.273, 11.105], [2.431, 4.688, 10.975], [8.821, 6.719, 13.25], [5.635, 9.435, 7.541], [4.702, 1.822, 6.532], [6.578, 3.609, 8.427], [3.113, 8.473, 7.404], [1.146, 5.436, 11.644], [8.89, 8.732, 21.06], [1.97, 3.516, 8.438], [2.505, 3.454, 9.954], [10.328, 1.296, 8.615], [8.047, 4.34, 6.235], [5.449, 2.685, 9.215], [7.188, 3.207, 6.957], [5.518, 9.542, 5.928], [3.576, 2.095, 22.961], [0.075, 0.625, 24.354], [1.757, 7.436, 19.353], [7.071, 2.095, 22.966], [5.32, 4.582, 24.731], [5.326, 7.024, 24.782], [5.154, 0.719, 20.678], [5.327, 9.832, 24.727], [8.823, 6.041, 20.9], [3.618, 8.7, 19.125], [1.889, 5.984, 20.807], [3.612, 9.91, 20.711], [2.696, 0.613, 14.659], [0.042, 4.904, 20.667], [0.072, 4.623, 22.774], [0.07, 7.346, 22.969], [0.081, 9.874, 22.77], [8.865, 0.742, 20.904], [1.828, 9.829, 24.725], [5.469, 7.528, 19.3], [3.573, 4.624, 22.776], [3.581, 4.81, 20.653], [0.073, 2.098, 22.968], [7.065, 4.911, 20.653], [0.028, 1.064, 19.054], [3.574, 7.344, 22.971], [8.821, 4.582, 24.73], [8.832, 3.495, 21.082], [7.078, 7.342, 22.963], [1.691, 2.391, 19.284], [8.837, 7.433, 19.354], [1.712, 3.471, 21.115], [1.828, 1.771, 24.778], [3.576, 0.625, 24.352], [5.462, 2.279, 19.42], [8.82, 7.027, 24.789], [7.041, 3.554, 19.186], [0.022, 3.605, 19.087], [2.028, 5.32, 15.76], [3.58, 9.869, 22.771], [7.074, 5.876, 24.358], [8.822, 3.212, 23.256], [5.226, 6.021, 20.715], [1.808, 8.726, 21.112], [5.76, 7.704, 17.172], [7.1, 1.029, 19.175], [7.072, 0.627, 24.357], [8.823, 8.462, 23.254], [7.112, 6.277, 19.116], [1.821, 4.579, 24.73], [8.828, 9.835, 24.722], [5.387, 8.688, 21.095], [8.777, 2.201, 19.375], [1.823, 8.46, 23.254], [0.055, 6.265, 19.088], [2.078, 2.397, 17.298], [7.97, 0.874, 15.226], [5.321, 1.776, 24.784], [5.323, 3.215, 23.256], [5.326, 8.46, 23.255], [1.817, 7.021, 24.784], [7.074, 9.872, 22.773], [0.069, 5.875, 24.359], [7.119, 10.13, 20.642], [8.587, 2.326, 17.33], [1.824, 3.213, 23.254], [3.571, 5.874, 24.361], [8.714, 7.153, 17.121], [8.822, 1.775, 24.783], [7.075, 4.62, 22.775], [0.083, 10.134, 20.587], [4.404, 4.4, 16.99], [4.585, 1.487, 17.745], [3.346, 6.241, 16.712], [1.89, 7.472, 17.288], [0.047, 3.969, 16.507], [3.58, 3.268, 19.387], [5.368, 3.51, 21.162], [7.523, 8.854, 15.098], [8.421, 3.926, 12.768], [4.135, 2.648, 16.317], [0.446, 7.309, 14.647], [2.108, 0.668, 20.296], [1.614, 10.179, 16.977], [3.599, 9.734, 13.871], [0.129, 8.798, 19.092], [2.868, 8.354, 14.862], [8.483, 3.461, 15.07], [9.438, 10.022, 13.504], [7.183, 7.207, 16.047], [2.435, 9.419, 12.282], [3.495, 6.113, 18.768]]}, "structure_after_r2SCAN": {"cell_angstrom": [10.5, 10.5, 30.0], "elements": "Si O O O O Si Si O O O Si O Si O O Si Si O Si Si O O O O O O O Si O O Si O O O O O O O Si O Si Si O O Si O Si O O O O Si O O O O Si O O O Si O O Si O O Si O O Si Si Si O Hf Hf O O O O O O O O Hf O Hf O O O O O Hf O Hf O Hf O O O O O Hf Hf O O Hf Hf O O O O O Hf Hf O O O O Hf Hf O O O O Hf Hf O O O O Hf Hf O O Hf Hf O Hf Hf O O O Hf O O Te O Ba O O O Ba Te Ba O Ba Te O O O O Te O O", "tags": "00000101101101110010101010110010110000110110010101101101111000011010010022122212111111222121212112212111221211122211112212211211122222211221221111111111111111111111", "positions_angstrom": [[2.89, 8.423, 5.787], [7.888, 6.806, 6.135], [8.286, 2.009, 7.113], [9.665, 8.575, 5.639], [4.387, 8.602, 5.211], [9.076, 10.232, 15.135], [6.776, 9.222, 8.668], [4.124, 3.348, 9.788], [0.551, 4.793, 12.835], [8.072, 8.752, 7.804], [9.065, 10.282, 12.0], [0.296, 5.802, 10.29], [1.938, 3.24, 6.854], [7.2, 0.035, 9.49], [6.748, 2.435, 16.918], [9.381, 5.196, 9.84], [1.843, 8.073, 8.328], [3.144, 2.26, 6.374], [8.33, 7.304, 11.955], [1.388, 6.0, 6.328], [6.063, 2.036, 10.585], [4.971, 0.527, 5.621], [7.916, 8.914, 19.31], [1.742, 9.541, 5.429], [9.532, 3.492, 10.082], [8.966, 5.626, 8.323], [8.345, 5.968, 10.877], [8.242, 2.486, 16.392], [0.643, 9.047, 7.786], [0.4, 2.81, 6.549], [10.434, 2.027, 10.085], [2.182, 4.626, 6.091], [4.174, 7.69, 11.405], [10.362, 9.688, 15.848], [7.006, 9.18, 5.376], [5.868, 2.868, 6.066], [1.496, 6.551, 7.86], [10.315, 5.756, 6.031], [2.625, 8.173, 11.381], [6.207, 8.08, 9.656], [8.16, 8.385, 6.21], [6.547, 0.536, 10.886], [7.626, 0.571, 12.065], [10.125, 0.452, 6.159], [8.85, 5.644, 6.7], [1.476, 2.354, 10.536], [0.329, 9.528, 6.249], [2.118, 8.307, 9.864], [4.987, 1.571, 8.125], [9.937, 0.896, 11.156], [1.769, 6.997, 12.094], [9.874, 1.693, 7.131], [8.936, 8.765, 11.357], [5.439, 9.929, 11.317], [2.157, 7.042, 5.351], [6.716, 7.631, 12.143], [5.633, 8.296, 11.156], [2.479, 4.753, 10.922], [8.992, 6.823, 13.301], [5.635, 9.435, 7.541], [4.702, 1.822, 6.532], [6.578, 3.609, 8.427], [3.113, 8.473, 7.404], [1.223, 5.514, 11.622], [9.643, 8.831, 21.222], [1.97, 3.516, 8.438], [2.522, 3.484, 9.948], [10.328, 1.296, 8.615], [8.047, 4.34, 6.235], [5.459, 2.68, 9.217], [7.188, 3.207, 6.957], [5.518, 9.542, 5.928], [4.354, 2.192, 23.102], [0.853, 0.721, 24.495], [2.496, 7.542, 19.452], [7.849, 2.191, 23.106], [6.099, 4.679, 24.872], [6.104, 7.12, 24.922], [5.919, 0.811, 20.747], [6.105, 9.928, 24.868], [9.594, 6.145, 21.072], [4.386, 8.63, 19.368], [2.62, 6.107, 20.965], [4.375, 10.007, 20.846], [2.241, 0.932, 14.482], [0.814, 5.013, 20.83], [0.85, 4.719, 22.915], [0.848, 7.443, 23.109], [0.859, 9.97, 22.91], [9.649, 0.839, 21.087], [2.606, 9.926, 24.866], [6.286, 7.675, 19.464], [4.351, 4.72, 22.916], [4.295, 4.886, 20.772], [0.852, 2.194, 23.108], [7.817, 4.984, 20.797], [0.824, 1.139, 19.226], [4.352, 7.44, 23.112], [9.6, 4.679, 24.87], [9.609, 3.601, 21.248], [7.856, 7.439, 23.103], [2.493, 2.449, 19.447], [9.584, 7.568, 19.558], [2.513, 3.563, 21.244], [2.606, 1.867, 24.918], [4.354, 0.721, 24.493], [6.245, 2.352, 19.419], [9.598, 7.123, 24.93], [7.881, 3.671, 19.326], [0.822, 3.688, 19.269], [2.28, 5.489, 15.982], [4.358, 9.965, 22.911], [7.852, 5.973, 24.499], [9.6, 3.309, 23.397], [5.916, 6.099, 20.728], [2.555, 8.828, 21.24], [6.35, 7.734, 17.368], [7.911, 1.135, 19.333], [7.851, 0.723, 24.497], [9.601, 8.559, 23.394], [7.905, 6.39, 19.284], [2.599, 4.675, 24.87], [9.606, 9.932, 24.862], [6.192, 8.81, 21.25], [9.578, 2.286, 19.578], [2.601, 8.556, 23.394], [0.748, 6.357, 19.197], [2.72, 2.449, 17.379], [8.514, 1.224, 15.364], [6.1, 1.872, 24.925], [6.101, 3.311, 23.397], [6.105, 8.557, 23.396], [2.596, 7.118, 24.924], [7.852, 9.969, 22.914], [0.847, 5.971, 24.5], [7.873, 10.262, 20.802], [9.425, 2.426, 17.504], [2.602, 3.309, 23.395], [4.349, 5.971, 24.502], [9.318, 7.307, 17.182], [9.6, 1.872, 24.924], [7.853, 4.717, 22.915], [0.87, 10.224, 20.76], [4.826, 4.308, 16.785], [4.875, 1.344, 18.176], [3.791, 6.222, 16.778], [2.598, 7.713, 17.387], [0.187, 4.586, 16.97], [4.358, 3.398, 19.456], [6.151, 3.571, 21.246], [7.804, 9.24, 15.525], [8.738, 3.998, 13.126], [4.547, 2.465, 16.624], [0.842, 7.484, 14.652], [2.851, 0.789, 20.576], [1.893, 10.32, 17.028], [3.404, 10.307, 13.671], [0.846, 8.9, 19.237], [3.132, 8.799, 14.705], [8.585, 3.819, 15.541], [9.476, 10.105, 13.529], [7.736, 7.428, 16.18], [2.359, 9.567, 12.146], [3.84, 5.964, 18.761]]}, "run_times": ["melt and quench of 2 cells with the learned potential PET-MAD, 64 runs (164 atoms): 2,436 to 5,922 s each on 4 vCPUs (AMD EPYC, Intel Xeon).", "r²SCAN relaxation, 127 runs (164 atoms): 134 to 1,048 s each on 16 vCPUs (AMD EPYC, Intel Xeon).", "HSE06 single point, 4 runs (164 atoms): 400 to 877 s each on 16 vCPUs (AMD EPYC, Intel Xeon)."]}